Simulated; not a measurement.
{"material": "A free film of polar orthorhombic (Pca2₁) ZrO2 with (001) faces, 6 layers of cations thick, at its crystal's own lattice, with 1 × (Cl⁻ added on the polarisation's positive face and H⁺ added on its negative one) in the cell", "series": ["A free film of polar orthorhombic (Pca2₁) ZrO2 with (001) faces, 6 layers of cations thick, at its crystal's own lattice. What changes is what cancels the polarisation's bound charge.", "A free film of a compound in the phase polar orthorhombic (Pca2₁) with (001) faces, 6 layers of cations thick, at its crystal's own lattice, with 1 × (Cl⁻ added on the polarisation's positive face and H⁺ added on its negative one) in the cell. What changes is the compound."], "method": "Plane-wave PAW DFT in VASP 6.6.1, with static nuclei and a 600 eV cutoff, on a neutral periodic film of Zr12O24HCl with 14 Å of vacuum and a dipole correction. It was cut from the crystal's r²SCAN+rVV10 structure (indexed on a cell of 5.273, 5.062 and 5.085 Å at 90.0°, 90.0° and 90.0°), with a face of 5.062 × 5.273 Å at 90.0°. Energies are on a 2×2 k-mesh that is shifted off Γ. Levels are on a 2×2 one with Γ, which can miss a band's edge, and so are HSE06's energies, as differences from r²SCAN+rVV10's. One-shot HSE06 is HSE06's energy and levels on r²SCAN+rVV10's orbitals, without self-consistency. There is no vibrational energy, substrate or electrode. The learned potential PET-MAD, with an electrostatic term of ours, relaxed 738 arrangements of a face on 1 cut of the crystal, with the inside held, and then 25 whole films. With its steps, r²SCAN+rVV10 relaxed 2 structures, and this is the lowest that keeps the phase. The others ended +0.02 eV from it. No larger cell was searched, and no other phase unless the film fell into it. Every atom was free, with no symmetry. The other functionals' values are single points on that structure and on its crystal's. By our own marks, a film keeps its phase if at most a twentieth of its middle layers' bonds break, as few are new, and as vectors they lie within 0.35 Å of the crystal's on average. A bond that moves by over 1.2 Å counts as broken.", "known_errors": ["We have no measured energy for this sort of ending.", "The crystals' ionisation energies in HSE06, one-shot or self-consistent, against 9 from photoemission on oxides and GaN: 7% off on average (our mark is 10%), and 3 are too large in size; the changes between them are 71% off (mark 50%), and 24 of 27 go the right way. This missed our marks.", "A search with twice the effort, from another seed, found a lower form, by over 0.02 J/m², in 3 of 34 films with an ending or moved ions that keep their phase. The largest gain was 0.09 J/m², or 8% of their mean surface energy.", "The records give the forms so found, but a film with no such start may have missed as much.", "With hydrogen on the faces, the levels depend on which of several nearly tied arrangements is lowest. In 33 of our first 94 watered films with several forms, those within 0.1 eV of each other differed by over 0.5 eV in the vacuum's step, and by up to 1.9 eV, or 30% of an ionisation energy.", "In PBEsol, Quantum ESPRESSO's energies for each area differ from VASP's by 1.1% on average, in 82 of our bare films.", "On average over the 319 of our bare ZrO2 films that had both, one-shot HSE06 differs from self-consistent HSE06 by 0.2% in the energy for each area, +0.05 eV (+0.6%) in the ionisation energy and +0.12 eV (+2.4%) in the gap."], "doubts": ["Some of these results are doubtful; see the notes after them."], "thickness_at_the_crystal's_density_nm": 1.53, "r²SCAN+rVV10_phase": "Of the 42 bonds that its middle has as cut, it has broken 0, and it has made 0 new. As vectors they lie 0.08 Å from the crystal's. The coordination there is 6.8. So it keeps its phase.", "energies": {"about": "The film's energy over that of its crystal and the gases, for the area of its two faces, so it's their mean. The cell takes up 1 HCl, as free molecules at 0 K.", "surface_energy_J_per_m2": {"r²SCAN+rVV10": 1.286, "r²SCAN": 1.122, "PBEsol": 1.05, "LDA": 1.161, "one-shot HSE06": 1.051, "HSE06": 1.05, "spread_as_percent_of_the_main_value": 18}, "the_compound's_usual_phase": "monoclinic (P2₁/c)", "the_film's_energy_over_that_phase's_crystal_and_the_gases_meV_per_cation": {"r²SCAN+rVV10": 391.9, "r²SCAN": 361.4, "PBEsol": 344.0, "LDA": 362.4, "one-shot HSE06": 354.3, "HSE06": 354.4}, "its_own_crystal's_part_of_that_meV_per_cation": {"r²SCAN+rVV10": 34.8, "r²SCAN": 50.0, "PBEsol": 52.3, "LDA": 40.1, "one-shot HSE06": 62.4, "HSE06": 62.7}, "energy_of_the_change_from_the_bare_film_eV": {"for": "each pair of charges", "r²SCAN+rVV10": -1.452, "r²SCAN": -1.015, "PBEsol": -1.076, "LDA": -1.787, "one-shot HSE06": -0.749, "HSE06": -0.751, "methods_agree_on_the_sign": "yes"}}, "r²SCAN+rVV10_stress": {"about": "The film's stress beyond its crystal's, as the mean of its two faces. It's positive where a face would shrink, and x is along the cell's first axis.", "surface_stress_N_per_m": {"xx": 0.9, "yy": -1.49, "xy": -0.88}}, "r²SCAN+rVV10_polarisation": {"the_crystal's_bound_charge_by_formal_charges": "0.91 e on each face of the cell (55 μC/cm²), positive on the bottom", "opposite_charge_of_the_moved_ions_e": 1, "cations'_mean_shift_against_the_anions_along_x_y_and_the_normal_A": {"in_the_crystal": [0.0, 0.0, -0.289], "in_the_film's_middle": [0.007, -0.001, -0.325]}, "about_that_shift": "The film's is the crystal's, plus the mean change in each middle cation's offset from the centre of the 8 anions that are its nearest in the unstrained crystal.", "that_shift_in_the_middle_along_the_crystal's_as_percent_of_it": 112}, "levels_eV": {"the_top's_vacuum_over_the_bottom's": {"r²SCAN+rVV10": -0.3, "r²SCAN": -0.31, "PBEsol": -0.31, "LDA": -0.27, "HSE06": -0.33}, "about_the_edges": "Against the vacuum beside each face. The film's own edges are its last filled and first empty levels, wherever in the film they lie. The crystal's edges are those of the bulk, placed by the mean potential at the middle layers' cations, so they leave out surface states and confinement.", "the_film's_own_edges": {"r²SCAN+rVV10": {"top": {"ionisation_energy": 6.45, "electron_affinity": 3.15}, "bottom": {"ionisation_energy": 6.77, "electron_affinity": 3.47}, "gap": 3.3}, "one-shot HSE06": {"top": {"ionisation_energy": 7.24, "electron_affinity": 2.7}, "bottom": {"ionisation_energy": 7.55, "electron_affinity": 3.02}, "gap": 4.53}, "HSE06": {"top": {"ionisation_energy": 7.2, "electron_affinity": 2.73}, "bottom": {"ionisation_energy": 7.53, "electron_affinity": 3.06}, "gap": 4.47}}, "the_crystal's_edges": {"r²SCAN+rVV10": {"top": {"ionisation_energy": 6.86, "electron_affinity": 2.48}, "bottom": {"ionisation_energy": 7.17, "electron_affinity": 2.79}, "gap": 4.38}, "one-shot HSE06": {"top": {"ionisation_energy": 7.61, "electron_affinity": 2.0}, "bottom": {"ionisation_energy": 7.92, "electron_affinity": 2.31}, "gap": 5.61}, "HSE06": {"top": {"ionisation_energy": 7.55, "electron_affinity": 2.05}, "bottom": {"ionisation_energy": 7.88, "electron_affinity": 2.38}, "gap": 5.51}}}, "r²SCAN+rVV10_structure": {"about": "Coordinations are Hoppe's effective ones, with their weighted bond lengths. An anion's charge is Bader's, with its hydrogens'. A face's anions are those down to 1.2 Å under its outer layer of cations.", "space_group_within_0.05_A": "P1", "its_cut_leaves_two_like_faces": false, "the_crystal": {"coordination": 6.8, "bond_A": 2.148, "bader_charge_e": 2.68, "anions": ["4 O on 3 cations at 2.12 Å, -1.33 e", "4 O on 4 cations at 2.19 Å, -1.35 e"]}, "layers_of_cations_from_the_top": {"coordination": [5.7, 6.6, 6.8, 6.8, 7.1, 5.5], "bond_A": [2.11, 2.148, 2.15, 2.15, 2.163, 2.112], "bader_charge_e": [2.63, 2.68, 2.68, 2.68, 2.68, 2.61]}, "spacings_between_them_A": [2.508, 2.551, 2.521, 2.51, 2.375], "their_changes_from_the_crystal's_percent": [-1.3, 0.3, -0.8, -1.3, -6.6], "each_face's_anions_and_any_foreign_ones_inside": {"top": ["1 O on 2 cations at 2.01 Å, -1.24 e", "2 O on 3 cations at 2.18 Å, -1.35 e", "1 OH on 2 cations at 2.19 Å, -0.69 e"], "bottom": ["1 Cl on 2 cations at 2.68 Å, -0.72 e", "1 O on 2 cations at 1.99 Å, -1.27 e", "1 O on 3 cations at 2.13 Å, -1.27 e", "2 O on 4 cations at 2.20 Å, -1.36 e"]}, "cell_A": [[5.062, 0.0, 0.0], [0.0, 5.273, 0.0], [0.0, 0.0, 30.3]], "fractional_positions": {"H": "0.5630 0.4004 0.7696", "O": "0.4791 0.2823 0.7497; 0.5120 0.7723 0.7445; 0.9269 0.3675 0.6872; 0.0572 0.8640 0.6863; 0.4525 0.2328 0.6649; 0.5327 0.7371 0.6617; 0.0746 0.6271 0.6013; 0.9217 0.1265 0.6008; 0.4586 0.2642 0.5814; 0.5381 0.7651 0.5803; 0.9207 0.3737 0.5183; 0.0757 0.8709 0.5182; 0.4550 0.2350 0.4968; 0.5393 0.7345 0.4968; 0.9093 0.1155 0.4382; 0.0815 0.6200 0.4353; 0.5420 0.7561 0.4136; 0.4528 0.2587 0.4120; 0.9079 0.3836 0.3601; 0.1090 0.9035 0.3591; 0.5749 0.7497 0.3304; 0.4719 0.2414 0.3254; 0.1342 0.5980 0.2938; 0.9314 0.1268 0.2757", "Zr": "0.7005 0.0141 0.7064; 0.2886 0.5389 0.7047; 0.7423 0.4621 0.6237; 0.2614 0.9686 0.6218; 0.2692 0.5300 0.5389; 0.7288 0.0303 0.5383; 0.7338 0.4660 0.4554; 0.2641 0.9632 0.4553; 0.7343 0.0301 0.3744; 0.2744 0.5356 0.3707; 0.7763 0.4638 0.2944; 0.2569 0.9555 0.2939", "Cl": "0.5578 0.7266 0.2304"}}, "notes_on_the_results": {"doubts": ["The bare film leaves this phase, so the energy of the change from it includes that, and is only rough. "]}, "run_times": ["a crystal's r²SCAN+rVV10 relaxation in VASP, with steps from PET-MAD, 2 runs (12 atoms): 274 to 1,361 s each on 16 vCPUs (AMD EPYC).", "a search of the faces with the learned potential PET-MAD, 5 runs (36 to 38 atoms): 192 to 636 s each on 16 vCPUs (AMD EPYC, Intel Xeon).", "a film's r²SCAN+rVV10 relaxation in VASP, with steps from PET-MAD, 14 runs (36 to 38 atoms): 589 to 2,523 s each on 16 vCPUs (AMD EPYC, Intel Xeon).", "relaxations with the learned potential PET-MAD, 2 runs (36 to 38 atoms): 33 to 82 s each on 8 vCPUs (AMD EPYC).", "a film's single points in VASP, in r²SCAN+rVV10, r²SCAN, PBEsol and the LDA, with Bader's charges by critic2, 2 runs (36 to 38 atoms): 558 to 659 s each on 16 vCPUs (AMD EPYC).", "a film's one-shot HSE06 single point in VASP, after one in r²SCAN+rVV10, 2 runs (36 to 38 atoms): 326 to 393 s each on 16 vCPUs (AMD EPYC, Intel Xeon).", "a film's HSE06 single point in VASP, after one in r²SCAN+rVV10, 2 runs (36 to 38 atoms): 1,813 to 2,118 s each on 32 vCPUs (AMD EPYC).", "a crystal's single points in VASP, in r²SCAN+rVV10, r²SCAN, PBEsol and the LDA, with Bader's charges by critic2 (12 atoms): 222 s on 8 vCPUs (AMD EPYC).", "a crystal's one-shot HSE06 single point in VASP, after one in r²SCAN+rVV10, 3 runs (12 atoms): 152 to 197 s each on 8 vCPUs (AMD EPYC).", "a crystal's HSE06 single point in VASP, after one in r²SCAN+rVV10 (12 atoms): 718 s on 16 vCPUs (AMD EPYC).", "a crystal's single points in VASP, in r²SCAN+rVV10, r²SCAN, PBEsol and the LDA, with Bader's charges by critic2, 2 runs (12 atoms): 179 to 240 s each on 16 vCPUs (AMD EPYC).", "a crystal's HSE06 single point in VASP, after one in r²SCAN+rVV10, 2 runs (12 atoms): 1,148 to 1,197 s each on 32 vCPUs (AMD EPYC).", "a molecule's r²SCAN+rVV10 relaxation in VASP, and its single points in the other functionals (2 atoms): 239 s on 16 vCPUs (AMD EPYC)."]}